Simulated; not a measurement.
{"formula": "Nb6FeCo", "space_group": "Pm-3", "property": "altermagnetism and spin splitting", "method": {"name": "r²SCAN", "program": "dft", "known_error": "Its classing of a given order agreed with a second analysis for all 137 antiferromagnets in our tests, so it is as sure as the calculated order and structure."}, "notes": ["The remaining notes are on the crystal's structure and ground state.", "r²SCAN puts the magnetic metals Cr, Fe and Co too low in energy beside many of their compounds, so one that has been made can seem unstable, most of all where that element is among its competing phases.", "r²SCAN can give a metal moments that are too large, or that the real one lacks, and can choose the wrong order."], "structure": {"cell": {"a": 5.087}, "sites": [["Nb", "6f", 0.25, 0, 0.5], ["Co", "1a", 0, 0, 0], ["Fe", "1b", 0.5, 0.5, 0.5]], "relaxed_in": "r²SCAN", "starting_structure": "a guess, made by putting other elements into a structure that a learned potential had relaxed, and scaling its cell"}, "values": {"is_altermagnet": false, "largest_spin_moment_within_a_sphere_μB": 2.51}, "ground_state": {"method": "r²SCAN", "program": "dft", "energy_above_hull_meV_per_atom": 64, "magnetic_order": "antiferromagnetic"}, "notes_on_the_results": {"notes": ["In the calculated order, spins are opposed in half of the Co–Fe pairs at 4.41 Å and in all of the Co–Co pairs at 5.09 Å. The real crystal's pattern can be another.", "It isn't an altermagnet, since a translation takes one spin's atoms to the other's, which makes the two spins' bands the same at every k-point. None of the orders that were searched is one."]}}